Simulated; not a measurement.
{"title": "A matched pair for the selective deposition of HfO₂: HfCp₂Me₂, with hexyne as the inhibitor, on W(110) and on Si₃N₄", "precursor": "HfCp₂Me₂ [bis(cyclopentadienyl)dimethylhafnium]", "inhibitor": "hexyne [3-hexyne]", "co-reactant": "H₂O [water]", "series": ["Selective deposition: each precursor, after hexyne [3-hexyne], on two surfaces. The first is bare W(110), and the second is amorphous Si₃N₄ with 4.3 NH₂ and 4.3 NH per nm²", "Selective deposition: HfCp₂Me₂ [bis(cyclopentadienyl)dimethylhafnium], after each inhibitor, on two surfaces. The first is bare W(110), and the second is amorphous Si₃N₄ with 4.3 NH₂ and 4.3 NH per nm²"], "method": "Plane-wave PAW DFT, on periodic slabs. Learned potentials quenched any glass and proposed the poses and paths, and r²SCAN+rVV10 refined the lowest, so it gives the structures, bond lengths and charges. The other functionals' energies are single points on those structures, with hybrids only where the slab has a gap. A lower pose or path may exist, and only a few sorts of first reaction were searched. On a layer those were up to three sorts at what is left of the surface, and one attack on the inhibitor.", "known_errors": "Such calculations failed our test of whether they predict a measured selectivity. A kinetic rule, which we fixed beforehand, turned their energies into a call of growth on one surface, on the other, or with no selectivity. It was right for 22 of 50 published cases (44%), where always saying “no selectivity” is right for 25. Of the 25 selective cases it got 6 and had 3 backwards, and it called 9 of the other 25 selective. Where all the functionals agreed it was right for 19 of 38. On 24 further cases it got 11, as does that same guess. This tests the slabs, the energies and that rule together, and says nothing of any one energy's accuracy. The simpler comparisons of rates that are given here weren't tested themselves, and neither they nor the methods' agreement should be read as a forecast of whether or where a film grows. Each surface is one small, ideal patch, which is taken to stay as it is. A rate is that of the most reactive site that was found, however scarce, so a face with few such sites can seem as reactive as one with many. Steps, grain boundaries, dirt, later reactions, the precursor's decomposition in the gas and the growth of nuclei are left out, so a ratio of first steps' rates isn't a film's selectivity. This method's transition states missed our check against measurements: r²SCAN+rVV10 put 18 of 19, mostly of small molecules on silicon and metals, lower against the gas than experiments do, and was off by 0.38 eV on average (76% of their mean size, or 3.7 decades in a rate at 250 °C), and rev-vdW-DF2 by 0.30 eV (59%). A second check judged r²SCAN+rVV10's mean errors by pass marks that we fixed beforehand. Its measurements are mostly of small molecules, and its desorptions mostly of weakly bound ones, near 200 K. The 55 free-energy barriers to desorption from metals were 22% off, mostly too high, which passes, but is no better than guessing one value for all (rev-vdW-DF2 was 30% off, mostly too low, and misses). Without Au and Ag r²SCAN+rVV10's error is 32%, which would miss. The 31 on bare oxides and graphite were 18% off, which passes (rev-vdW-DF2 was 29% off, and misses). The 20 prefactors of desorption were 1.5 decades off, mostly too high, which only just passes, but is no better than guessing one value for all. The 16 free-energy barriers to a first reaction on metals were 26% off, mostly too low, which misses (rev-vdW-DF2 was 26% off, mostly too low, and misses). The 14 free-energy barriers to a layer's decomposition on metals were 51% off, mostly too high, which misses, and is no better than guessing one value for all (rev-vdW-DF2 was 50% off, and misses). The worst was four times too high, in a perfect layer that left its fragments no free site, and 3 more layers gave no value. The 10 chances that a precursor reacts at a collision were 4.2 decades off, too high in 8, which misses, and is no better than guessing one value for all (rev-vdW-DF2 was 4.0 decades off, too high in 8, and misses). About half of those references are our estimates from the dose that saturates a face, whereas the calculation is for its best site. The 12 chances that H₂ or CH₄ reacts at a collision with a metal were 1.6 decades off, too high in 12, which passes (rev-vdW-DF2 was 1.0 decades off, too high in 10, and passes). The 43 full layers' densities were 27% off, which misses. On metals the outcome was right for 42 of 43 molecules that react on heating, and 18 of 27 that leave whole, which misses. Another 5 of its slowest cases hadn't ended. No rate was checked for a precursor of Mo, Ru or Hf, on a native oxide, or for any precursor on a layer. The Si₃N₄ slab isn't in its lowest form. The values here count from the slab as it was prepared, unless they say otherwise.", "definitions": "Energies are electronic ones, in eV, with no zero-point term. A binding energy, a top and a reaction energy count from the surface and the molecule apart, and are negative where they lie lower. A reaction's top is its highest saddle, or what stands in for one, and its products may lie higher still. Its barrier is that top above the whole molecule's bound state, as it's given. No barrier was searched between that state and the gas or a path's start, so the desorption barrier is taken as the binding's size. A reaction's values are those of the site where its path was followed, and its product may lie lower at another. A table of the fastest reaction's rates takes each method's own fastest at each temperature. But on a layer each reaction's way in from the gas was followed too, and gives the top where it's the harder step. A layer's loss counts from the intact layer, with any co-reactant apart. It's that of one of the better-held molecules, so a weaker one may go sooner, and the last ones later. A method that has no value for it is given r²SCAN+rVV10's in the fates. Those and the uptakes are a freshly dosed layer's, before any co-reactant. A star marks what is bound to the surface, and ·H a molecule or ligand that has taken up a hydrogen.", "rates": {"about": "Rates are by transition-state theory, from each named method's energies on r²SCAN+rVV10's structures, with a value for each temperature. The spread is the range of the methods' logarithms. rev-vdW-DF2 and optB88-vdW are close kin, so their agreement shows little. Gases are ideal, with their translation, rigid rotation, symmetry number and spin. Calculated vibrations are r²SCAN+rVV10's harmonic ones, of the whole molecule and of the surface's light atoms that it engages. A small imaginary one counts as real, and any under 50 cm⁻¹ is raised to that. Estimated vibrations come from a rule of ours, which turns a gas's rigid motions into soft vibrations and is fitted to calculated ones, so their prefactors are only typical ones. On 919 calculated states, most of them outside that fit, it misses the free energy's thermal part by 12% on average (about 13-fold in a rate at 280 °C), and by far more with bulky ligands, so it's shifted to match a like calculated state where there is one. For a bulky precursor that is bonded or reacting on an insulator's layer, that shift instead comes from fits of ours to how tightly its structure is held, made on about 4,000 calculated states. With each face left out in turn, they miss those states' thermal part by 5% on average (about threefold in a rate at 250 °C). They're less sure in the most crowded states, and at a top that is no saddle. On a conductor's layer the same fits are used, and are less sure, since they were made on insulators. They're corrected there by half of their mean miss on the clean face, for that precursor or else for others. Every site is taken to cover 0.2 nm², to match the calculated one, to ignore its neighbours and to trap each molecule that strikes it while it's empty. Desorption follows from that by detailed balance. “At once” marks a constant over kT/h, about 10¹³ s⁻¹, where this theory fails and no spread is given. A reaction's rate is how fast an unreacted site is converted for good, if that were its only reaction. A product can fall back until its by-product leaves, or until a further step uses it up, which is assumed to take a second. Only the time that a site spends unreacted is counted, so a rate can exceed that step's. A layer's group that leaves as a molecule counts as lost only once it's in the gas. An H atom that splits off an arriving molecule on a metal is assumed not to return. The rate includes the wait for a molecule, so it can't exceed the collisions, and methods that all reach that limit may still differ on the barrier. Tunnelling, other conformers and a weakly bound molecule's free gliding are left out, so the spread isn't the whole error. These are single steps on an ideal face, and not rates of growth.", "celsius": [150, 250, 350], "pressures_Pa": {"precursor": 10, "inhibitor": 100, "co-reactant": 100}}, "surfaces": {"W(110)": {"is": "bare W(110)", "work_function_eV": {"r²SCAN+rVV10": 4.99}}, "Si₃N₄": {"is": "amorphous Si₃N₄ with 4.3 NH₂ and 4.3 NH per nm²", "note": "This is one patch of 1.2 nm² of one glass, whose sites differ from each other and from other patches'. Its top has tetrahedra that share an edge, which may be unusually reactive.", "slab's_band_edges_from_the_vacuum_eV": {"r²SCAN+rVV10": {"highest_filled": -4.53, "lowest_empty": -0.76}, "HSE06-D3(BJ)": {"highest_filled": -5.15, "lowest_empty": -0.75}}}}, "precursor_on_the_clean_surfaces": {"Si₃N₄": {"cell": "1.16 nm², 105 atoms before the gas, 1×1 k-points and 510 eV", "whole_molecule": {"held_by": "no bond or hydrogen bond, going by distances", "shortest_distances_Å": {"its C to the face's H": 2.35}, "bader_charge_of_the_bound_molecule_e": 0.0, "binding_energy_eV": {"r²SCAN+rVV10": -0.86, "rev-vdW-DF2": -0.73, "optB88-vdW": -0.98, "HSE06-D3(BJ)": -0.98, "ωB97M-V": -0.98, "spread": "0.25 eV (29%)"}, "vibrations": "calculated", "desorption": {"log10_prefactor_per_second_at_250_C": 17.7, "log10_rate_constant_per_second": {"r²SCAN+rVV10": [8.7, 10.4, 11.6], "rev-vdW-DF2": [10.3, 11.7, 12.7], "optB88-vdW": [7.3, 9.3, 10.6], "HSE06-D3(BJ)": [7.3, 9.3, 10.6], "ωB97M-V": [7.4, 9.4, 10.7], "spread": [3.0, 2.1]}}}, "fastest_reaction_by_r²SCAN+rVV10_at_250_C": {"equation": "N–H* + HfCp₂Me₂ → N–Hf(C₅H₅)₂Me* + CH₄", "sort": "exchange of its Me with the face's N–H", "lengths_at_its_top_Å": {"N–H, parting": 1.29, "Hf–C, parting": 2.62, "H–C, forming": 1.43, "Hf–N, forming": 2.3}, "reaction_energy_with_the_by_product_in_the_gas_eV": {"r²SCAN+rVV10": -1.81, "rev-vdW-DF2": -1.7, "optB88-vdW": -1.92, "HSE06-D3(BJ)": -1.97, "ωB97M-V": -1.87, "spread": "0.27 eV (15%)"}, "desorption_barrier_of_the_by_product_eV": {"r²SCAN+rVV10": 0.2, "rev-vdW-DF2": 0.18, "optB88-vdW": 0.26, "HSE06-D3(BJ)": 0.21, "ωB97M-V": 0.22, "spread": "0.08 eV (40%)"}, "vibrations": "calculated", "log10_prefactor_per_second_at_250_C": 10.8}, "other_reactions": [{"equation": "N–H* + HfCp₂Me₂ → N–Hf(C₅H₅)Me₂* + CpH", "doubts": ["Its top is the highest structure on the lowest way through all that DFT's search calculated, and may be no true saddle."], "r²SCAN+rVV10": {"reaction_energy_with_the_by_product_in_the_gas_eV": 0.52, "the_same_with_the_product_settled_to_a_lower_form_which_the_rates_do_not_use_eV": 0.32}}]}}, "inhibitor_on_the_clean_surfaces": {"W(110)": {"cell": "1.13 nm², 64 atoms before the gas, 3×3 k-points and 510 eV", "whole_molecule": {"held_by": "6 bonds between its C and the face's W", "shortest_distances_Å": {"its C to the face's W": 2.14}, "its_most_stretched_bond": "C–C, by 18%", "bader_charge_of_the_bound_molecule_e": -1.23, "binding_energy_eV": {"r²SCAN+rVV10": -5.03, "rev-vdW-DF2": -4.49, "optB88-vdW": -4.3, "spread": "0.73 eV (15%)"}, "vibrations": "calculated", "desorption": {"log10_prefactor_per_second_at_250_C": 19.1, "log10_rate_constant_per_second": {"r²SCAN+rVV10": [-40.7, -29.2, -21.5], "rev-vdW-DF2": [-34.2, -24.0, -17.1], "optB88-vdW": [-31.9, -22.2, -15.6], "spread": [8.8, 7.0, 5.9]}}}, "fastest_reaction_by_r²SCAN+rVV10_at_250_C": {"equation": "hexyne → C₆H₉* + H*, by C–H scission", "doubts": ["Some of these results are doubtful; see the notes after them."], "sort": "scission of one of its C–H bonds", "lengths_at_its_top_Å": {"C–H, parting": 1.64}, "bader_charge_of_the_gas's_atoms_at_its_end_e": -1.89, "barrier_eV": {"r²SCAN+rVV10": 0.53, "rev-vdW-DF2": 0.49, "optB88-vdW": 0.55, "spread": "0.06 eV (11%)"}, "top_eV": {"r²SCAN+rVV10": -4.5, "rev-vdW-DF2": -3.99, "optB88-vdW": -3.75, "spread": "0.75 eV (17%)"}, "vibrations": "calculated", "log10_prefactor_per_second_at_250_C": 13.4, "notes_on_the_results": {"doubts": ["By r²SCAN+rVV10 at 250 °C its H could return within a second, so its rate holds only if that H is carried off.", "Its reaction energy is that of a lower form of the product, to which no way was calculated."]}}, "log10_rate_of_the_fastest_reaction_per_site_per_second": {"r²SCAN+rVV10": [5.5, 5.4, 5.4], "rev-vdW-DF2": [5.5, 5.4, 5.4], "optB88-vdW": [5.5, 5.4, 5.4], "spread": [0.0, 0.0, 0.0]}}, "Si₃N₄": {"cell": "1.16 nm², 105 atoms before the gas, 1×1 k-points and 510 eV", "whole_molecule": {"held_by": "no bond or hydrogen bond, going by distances", "bader_charge_of_the_bound_molecule_e": 0.0, "binding_energy_eV": {"r²SCAN+rVV10": -0.74, "rev-vdW-DF2": -0.69, "optB88-vdW": -0.89, "HSE06-D3(BJ)": -0.83, "ωB97M-V": -0.82, "spread": "0.20 eV (27%)"}, "vibrations": "calculated", "desorption": {"log10_prefactor_per_second_at_250_C": 16.9, "log10_rate_constant_per_second": {"r²SCAN+rVV10": [9.3, 10.7, 11.7], "rev-vdW-DF2": [9.9, 11.2, 12.1], "optB88-vdW": [7.5, 9.3, 10.5], "HSE06-D3(BJ)": [8.3, 9.9, 11.0], "ωB97M-V": [8.4, 10.0, 11.1], "spread": [1.9, 1.6]}}}, "fastest_reaction_by_r²SCAN+rVV10_at_250_C": {"equation": "N–H* + hexyne → N–(hexyne·H)*", "doubts": ["Some of these results are doubtful; see the notes after them."], "sort": "addition of the face's N–H across its C≡C bond", "lengths_at_its_top_Å": {"N–H, parting": 1.05, "H–C, forming": 1.93, "C–N, forming": 1.87}, "bader_charge_of_the_gas's_atoms_at_its_end_e": 0.39, "barrier_eV": {"r²SCAN+rVV10": 1.89, "rev-vdW-DF2": 1.79, "optB88-vdW": 1.88, "HSE06-D3(BJ)": 1.98, "ωB97M-V": 2.16, "spread": "0.37 eV (20%)"}, "top_eV": {"r²SCAN+rVV10": 1.15, "rev-vdW-DF2": 1.1, "optB88-vdW": 0.99, "HSE06-D3(BJ)": 1.15, "ωB97M-V": 1.34, "spread": "0.35 eV (30%)"}, "reaction_energy_eV": {"r²SCAN+rVV10": -1.73, "rev-vdW-DF2": -1.67, "optB88-vdW": -1.76, "HSE06-D3(BJ)": -1.84, "ωB97M-V": -1.67, "spread": "0.17 eV (10%)"}, "vibrations": "calculated", "log10_prefactor_per_second_at_250_C": 11.1, "notes_on_the_results": {"doubts": ["Its reaction energy is that of a lower form of the product, to which no way was calculated."]}}, "log10_rate_of_the_fastest_reaction_per_site_per_second": {"r²SCAN+rVV10": [-15.0, -12.3, -10.4], "rev-vdW-DF2": [-14.4, -11.8, -10.0], "optB88-vdW": [-13.1, -10.7, -9.0], "HSE06-D3(BJ)": [-15.0, -12.3, -10.4], "ωB97M-V": [-17.3, -14.0, -11.8], "spread": [4.2, 3.3, 2.8]}, "other_reactions": [{"equation": "hexyne → C₆H₁₀*, with new covalent bonds", "doubts": ["Some of these results are doubtful; see the notes after them."], "r²SCAN+rVV10": {"top_eV": 1.26, "reaction_energy_eV": -1.77}, "notes_on_the_results": {"doubts": ["Bonds changed as its surface was relaxed, so that may differ from its description.", "Its reaction energy is that of a lower form of the product, to which no way was calculated."]}}]}}, "inhibitor_layers": {"W(110)": {"form": "a layer of C₆H₉ from hexyne, held by C–W bonds (hexyne → C₆H₉* + ½ H₂)", "molecules_in_the_cell": 5, "molecules_per_nm2": 3.4, "height_Å": 4.8, "bonds_to_the_face": {"C–W": {"for_each_molecule": 7.0, "mean_Å": 2.26}}, "share_of_the_face_hidden_from_above": 0.96, "widest_opening_from_above_Å": 1.0, "widest_opening_with_one_missing_Å": 3.5, "energy_of_adding_the_first_eV": {"r²SCAN+rVV10": -4.07, "rev-vdW-DF2": -3.72, "optB88-vdW": -3.58, "spread": "0.49 eV (12%)"}, "loss_by_H₂O": {"equation": "C₆H₉* + H₂O → hexyne + OH*", "doubts": ["Some of these results are doubtful; see the notes after them."], "top_eV": {"rev-vdW-DF2": -0.11, "optB88-vdW": -0.09}, "note": "In r²SCAN+rVV10 its top is crossed far faster than this, and the rate is set by the escape of what leaves.", "reaction_energy_with_the_by_product_adsorbed_eV": {"rev-vdW-DF2": -1.01, "optB88-vdW": -1.09}, "reaction_energy_with_the_by_product_in_the_gas_eV": {"r²SCAN+rVV10": 2.38, "rev-vdW-DF2": 2.11, "optB88-vdW": 1.95, "spread": "0.43 eV (18%)"}, "vibrations": "calculated", "log10_rate_per_molecule_per_second": {"rev-vdW-DF2": [-16.5, -8.2], "optB88-vdW": [-15.2, -10.1, -7.0]}, "notes_on_the_results": {"doubts": ["The layer is crowded, in that its weakest molecule gains 1.1 eV less than a lone one in r²SCAN+rVV10. Any one molecule's loss can relieve that, so a fast loss may only thin the layer."]}}}, "Si₃N₄": {"no_layer": "No layer was built, since by r²SCAN+rVV10 the whole molecule leaves within a second even at 100 °C, and no reaction that was found would leave a lasting product within an hour at 1 kPa and up to 400 °C."}}, "precursor_on_a_full_layer": {"W(110)": {"cell": "1.48 nm², with 159 atoms in the slab and its layer, 2×2 k-points and a cutoff of 510 eV", "not_searched": ["No attack on the inhibitor was searched, since none of the usual sorts suits it and this precursor.", "The clean face's reaction HfCp₂Me₂ → C₁₂H₁₅Hf* + H*, by C–H scission wasn't searched here."], "whole_molecule": {"held_by": "no bond or hydrogen bond, going by distances", "shortest_distances_Å": {"its H to an inhibitor's H": 2.21}, "height_of_its_Hf_above_the_undisturbed_layer's_highest_heavy_atom_Å": 3.6, "bader_charge_of_the_bound_molecule_e": -0.01, "binding_energy_eV": {"r²SCAN+rVV10": -0.63, "rev-vdW-DF2": -0.52, "optB88-vdW": -0.76, "spread": "0.24 eV (38%)"}, "vibrations": "estimated", "desorption": {"log10_prefactor_per_second_at_250_C": 17.8, "log10_rate_constant_per_second": {"r²SCAN+rVV10": [11.6, 12.8, "at once"], "rev-vdW-DF2": [12.9, "at once", "at once"], "optB88-vdW": [10.1, 11.6, 12.6], "spread": [2.8, null, null]}}}, "fastest_reaction_by_r²SCAN+rVV10_at_250_C": {"equation": "HfCp₂Me₂ → Hf(C₅H₅)₂Me* + Me*", "doubts": ["Some of these results are doubtful; see the notes after them."], "sort": "scission of its Hf–Me bond", "lengths_at_its_top_Å": {"Hf–C, parting": 3.36}, "barrier_eV": {"r²SCAN+rVV10": 3.2, "rev-vdW-DF2": 3.11, "optB88-vdW": 3.11, "spread": "0.09 eV (3%)"}, "top_eV": {"r²SCAN+rVV10": 2.57, "rev-vdW-DF2": 2.58, "optB88-vdW": 2.35, "spread": "0.23 eV (9%)"}, "vibrations": "estimated", "log10_prefactor_per_second_at_250_C": 10.7, "notes_on_the_results": {"doubts": ["Its product has a HfC₁₁H₁₃ with no bond to the face or the layer. Whether that would stay wasn't calculated."]}}, "log10_rate_of_the_fastest_reaction_per_site_per_second": {"r²SCAN+rVV10": [-33.6, -27.8, -24.0], "rev-vdW-DF2": [-33.8, -28.0, -24.5], "optB88-vdW": [-31.0, -25.7, -23.1], "spread": [2.8, 2.3, 1.4]}}}, "precursor_on_a_layer_with_one_molecule_missing": {"W(110)": {"cell": "1.48 nm², with 144 atoms in the slab and its layer, 2×2 k-points and a cutoff of 510 eV", "not_searched": ["No attack on the inhibitor was searched, since none of the usual sorts suits it and this precursor.", "The clean face's reaction HfCp₂Me₂ → C₁₂H₁₅Hf* + H*, by C–H scission wasn't searched here."], "whole_molecule": {"held_by": "no bond or hydrogen bond, going by distances", "shortest_distances_Å": {"its H to an inhibitor's H": 2.1}, "height_of_its_Hf_above_the_undisturbed_layer's_highest_heavy_atom_Å": 2.0, "bader_charge_of_the_bound_molecule_e": -0.01, "binding_energy_eV": {"r²SCAN+rVV10": -0.81, "rev-vdW-DF2": -0.67, "optB88-vdW": -0.94, "spread": "0.27 eV (33%)"}, "vibrations": "estimated", "desorption": {"log10_prefactor_per_second_at_250_C": 17.8, "log10_rate_constant_per_second": {"r²SCAN+rVV10": [9.5, 11.1, 12.2], "rev-vdW-DF2": [11.2, 12.4, "at once"], "optB88-vdW": [7.9, 9.8, 11.1], "spread": [3.3, 2.6, null]}}}, "fastest_reaction_by_r²SCAN+rVV10_at_250_C": {"doubts": ["Some of these results are doubtful; see the notes after them."], "sort": "scission of its Hf–Me bond", "lengths_at_its_top_Å": {"Hf–C, parting": 2.61}, "barrier_eV": {"r²SCAN+rVV10": 2.67, "rev-vdW-DF2": 2.81, "optB88-vdW": 3.25, "spread": "0.58 eV (22%)"}, "top_eV": {"r²SCAN+rVV10": 1.86, "rev-vdW-DF2": 2.14, "optB88-vdW": 2.31, "spread": "0.45 eV (24%)"}, "vibrations": "estimated", "log10_prefactor_per_second_at_250_C": 9.2, "notes_on_the_results": {"doubts": ["A constrained structure stands in for its transition state, so its rate is rough.", "Its top is a structure with its reacting bonds held near the proposed lengths, since DFT's own scan from there met no smooth crest (a tenth of such scans rose by over 0.2 eV and then fell).", "Other bonds changed too, or an inhibitor was pushed up, and the energies include that."]}}, "log10_rate_of_the_fastest_reaction_per_site_per_second": {"r²SCAN+rVV10": [-24.3, -20.9, -20.0], "rev-vdW-DF2": [-27.6, -24.6, -23.4], "optB88-vdW": [-29.6, -25.2, -23.7], "spread": [5.3, 4.3, 3.7]}}}, "comparison": {"about": "These are calculated steps on ideal slabs, and no forecast of whether or where a film grows, even where the methods agree. A rule that we built on such steps called 22 of 50 published cases of selective deposition rightly (44%), where always saying “no selectivity” gets 25. What follows comes from the same states as the rates above. The precursor's uptake is how often an empty site gains it for at least a second. Where the bound molecule stays that long, every collision is assumed to count, less any that a calculated saddle before that state turns back. Otherwise it's the collisions times the chance of its likeliest reaction that leaves its central atom there. It has a range where a product can fall back or carry that atom off, or where the whole molecule, if it ignored its neighbours, would fill most sites but leaves within a second, as the further step that uses that state up takes a second or no time. Where r²SCAN+rVV10 has a by-product leave within that second, its calculated exit is the further step, and gives no range. By our own criterion the inhibitor stays where a lone molecule takes the layer's form within 100 s at 100 Pa, and then can't return to the gas within a second. A form that loses an H to a metal, or an acidic one to a bare metallic nitride's N or a metal's adsorbed O (whose hop to the metal is assumed), stays instead unless it's over 0.2 eV uphill in free energy, with that H adsorbed or gone as H₂ at 0.1 Pa, and always where we lack the H's energy. The layer is then taken to be complete, unless heat removes one of its molecules, or takes one over the top of a scission on a metal (other than a β hydrogen's), within a second, which may only thin it, and the precursor then has no rate. Nor has it where a form that wouldn't last crosses such a top, or loses one of two fragments other than H, sooner than it returns to the gas. Otherwise, where no form stays the surface is taken to be clean, though a few molecules may still break there, and where only another form does, whose layer wasn't calculated, the precursor has no rate. A layer is full by our own cut-off on what a further molecule gains, and a missing molecule's site is as it was before the inhibitor came. Further bonds, cross-links and reactions of a molecule's leftover ligands are left out, and only a few sorts of loss were searched. A form that has given off a by-product is assumed not to return, though on a hydroxylated oxide it might, by taking a neighbouring OH's proton.", "the_inhibitor's_fate": {"W(110)": {"note": "These leave out its decomposition, which has no calculated rate.", "r²SCAN+rVV10": ["stays unless it decomposes", "stays unless it decomposes", "stays unless it decomposes"], "rev-vdW-DF2": ["stays unless it decomposes", "stays unless it decomposes", "stays unless it decomposes"], "optB88-vdW": ["stays unless it decomposes", "stays unless it decomposes", "stays unless it decomposes"]}, "Si₃N₄": {"r²SCAN+rVV10": ["reacts too slowly to stay", "reacts too slowly to stay", "reacts too slowly to stay"], "rev-vdW-DF2": ["reacts too slowly to stay", "reacts too slowly to stay", "reacts too slowly to stay"], "optB88-vdW": ["reacts too slowly to stay", "reacts too slowly to stay", "reacts too slowly to stay"], "HSE06-D3(BJ)": ["reacts too slowly to stay", "reacts too slowly to stay", "reacts too slowly to stay"], "ωB97M-V": ["reacts too slowly to stay", "reacts too slowly to stay", "reacts too slowly to stay"]}}, "log10_of_the_precursor's_uptake_on_W(110)_over_that_on_Si₃N₄": {"without the inhibitor": {"r²SCAN+rVV10": [8.1, 7.9, 7.7], "rev-vdW-DF2": [9.5, 9.0, 8.7], "optB88-vdW": [7.0, 7.0, 7.0], "spread": [2.5, 2.0, 1.7]}}, "at_250_C": {"the inhibitor": "By r²SCAN+rVV10, on W(110) the inhibitor stays unless it decomposes, and on Si₃N₄ it reacts too slowly to stay. On W(110) no rate is given for the layer's loss by heat.", "without the inhibitor": "By r²SCAN+rVV10, on W(110) the precursor binds by 4.4 eV and stays, and is assumed to be taken up at every collision, which is an upper limit, as any barrier on its way in is left out. On W(110) its bound state already has a bond far longer than in the gas, and so is partly reacted. On Si₃N₄ the precursor is taken up by reacting (N–H* + HfCp₂Me₂ → N–Hf(C₅H₅)₂Me* + CH₄), at about 10^-4 s⁻¹. Its calculated uptake is at least tenfold faster on W(110) by all 3 methods."}}, "run_times": {"about": "Measured hours of all the calculations that this pair draws on, most of which other records share. A card is a GPU.", "programs": ["dft", "dft", "PET-MAD-S 1.6.0", "simple-dftd3 1.7"], "r²SCAN+rVV10": {"core_hours": 1101.28, "card_hours": 0.45}, "rev-vdW-DF2": {"core_hours": 89.46}, "optB88-vdW": {"core_hours": 100.66}, "HSE06-D3(BJ)": {"core_hours": 1.26, "card_hours": 0.11}, "ωB97M-V": {"core_hours": 2.32, "card_hours": 0.23}, "searches, and other runs": {"core_hours": 338.62, "card_hours": 0.2}}}